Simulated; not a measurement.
{"formula": "SrAl2Se4", "space_group": "Cccm", "property": "large polarons", "method": {"name": "r²SCAN+rVV10, by Fröhlich's model and Feynman's solution of it, from the band masses, the Born charges and the vibrations at Γ, with the response to a field in r²SCAN", "program": "dft", "known_error": "In our tests on six simple semiconductors and halides, the electrons' coupling lay within 20% of the value that follows from measurements in five (listed by Devreese, arXiv:cond-mat/0004497) and was half of it in CuCl (whose measured phonon we took from memory), and holes, edges of d or f bands and compounds of Pb, Bi or Po weren't tested."}, "notes": ["Spin–orbit coupling is left out. Where the edge is made of the p, d or f levels of Se, it can change a mass severalfold, and the other values change with the mass.", "Masses are in electron masses, at the polar phonons' energy from each band edge, and α is the Fröhlich coupling. The model leaves out short-range forces, which can trap a carrier whatever its α.", "Here k is in the reciprocal vectors of the cell that is given.", "The remaining notes are on the crystal's structure and ground state.", "The gap in r²SCAN+rVV10 is typically 20 to 30% too narrow, by our tests."], "values": {"electron_frohlich_coupling": 1.51, "electron_polaron_binding_meV": 43, "electron_polaron_mass_m_e": 0.75, "hole_frohlich_coupling": null, "hole_polaron_binding_meV": null, "hole_polaron_mass_m_e": null, "mean_longitudinal_polar_phonon_meV": 28}, "structure": {"cell": {"a": 6.202, "b": 10.926, "c": 10.961}, "sites": [["Sr", "4a", 0, 0, 0.25], ["Al", "8l", 0.001, 0.2591, 0], ["Se", "8k", 0.25, 0.25, 0.1671], ["Se", "8l", 0.2365, 0.9167, 0]], "relaxed_in": "r²SCAN+rVV10", "starting_structure": "a calculated one from the Materials Project"}, "ground_state": {"method": "r²SCAN+rVV10", "program": "dft", "energy_above_hull_meV_per_atom": 0, "magnetic_order": "none"}, "notes_on_the_results": {"notes": ["ε∞ is 4.98 and ε₀ is 8.61, and 1/ε∞ − 1/ε₀, as a mean over directions, is 0.0846. The longitudinal polar modes that screen most lie between 13 and 51 meV. One mean stands for them only roughly.", "Electrons, at the zone-boundary point k = (0, 1, 0): the conductivity mass is 0.56, and α uses ⟨√m⟩² = 0.59. Summed over the polar modes, α is 1.51, and with a mean phonon of 28 meV the length √(ħ/2mω) is 15.2 Å. The polaron is bound by 42.8 meV, and its mass is 0.75. By direction and band, the masses run from about 0.40 to 1.3 or more, so one mass stands for them only roughly. Another valley, 0.07 eV further from the gap, is left out.", "Holes, at the zone-boundary point k = (0, 0, 0.5): the conductivity mass is 0.74, and α uses ⟨√m⟩² = 0.88, over 2 bands. Summed over the polar modes, α is 1.81, and with a mean phonon of 28 meV the length √(ħ/2mω) is 12.4 Å. The polaron is bound by 52.3 meV, and its mass is 1.2. With the band's anisotropy, the coupling is taken to add to the polaron's mass as α = 2.28 would in a round band. The bands' mixing, which is left out, would make the polaron heavier. By direction and band, the masses run from about 0.33 to 3.3 or more, so one mass stands for them only roughly. None of these numbers for the holes counts as a value, since in r²SCAN+rVV10 another valley, or a flat stretch of the band, lies within 0.05 eV of their edge, and the model leaves that out."]}, "run_times": {"this_property": ["r²SCAN+rVV10 finite-difference Γ-point phonons with their ground state (14 atoms, 32 k-points): 4.5 min on 16 vCPUs (AMD EPYC).", "r²SCAN DFPT permittivity and Born charges with their ground state (14 atoms, 32 k-points, 256-point k-mesh for the field's response in a reduced basis): 3.6 min on 16 vCPUs (AMD EPYC).", "r²SCAN+rVV10 single point with band energies, 2 runs (14 atoms, 32 k-points, bands at 56 k-points): 9 s each on 16 vCPUs (AMD EPYC).", "r²SCAN+rVV10 single point with band energies, 6 runs (14 atoms, 32 k-points): from 18 s to 45 s (both of those: bands at 7 k-points) on 4 vCPUs (Intel Xeon), summing to 2.5 min.", "Together these used 2.4 vCPU-hours."]}}